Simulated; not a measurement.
{"formula": "SiSeS", "space_group": "Ima2", "property": "surface energy and band edges", "of": {"face": "(0 1 0)", "termination": "Se, with S at 0.18 Å beneath it as cut"}, "method": {"name": "r²SCAN+rVV10 on a slab, with HSE06 for the band edges that are marked so", "program": "dft", "known_error": "In our tests on ten faces, ionisation energies were on average 0.4 eV off in HSE06 and 0.8 in r²SCAN, and up to 1.1 and 1.7 too low (MgO), and seven faces' affinities 0.3 and 0.4 eV off on average, and up to 0.9 and 1.2; the surface energy is untested."}, "notes": ["Layers, chains or molecules can stay where the learned potential left them, with forces under the limit, so the outer atoms' moves are unsure.", "The cut breaks no bond between nearest neighbours.", "The slab is bare and stoichiometric. A learned potential (PET-OMat) chose its cut and starting positions, from which r²SCAN+rVV10 relaxed it, with its middle held. A reconstruction may have been missed.", "The remaining notes are on the crystal's structure and ground state.", "The gap in r²SCAN+rVV10 is typically 20 to 30% too narrow, by our tests."], "values": {"surface_energy_J_per_m2": 0.13, "ionisation_energy_eV": 6.13, "electron_affinity_eV": 3.6, "ionisation_energy_hse06_eV": 6.53, "electron_affinity_hse06_eV": 3.32, "gap_at_face_eV": 2.53, "tensile_surface_stress_averaged_over_directions_N_per_m": 0.0, "outer_atoms_move_out_from_slab_middle_A": {"Se": 0.0}}, "structure": {"cell": {"a": 5.672, "b": 5.731, "c": 9.7}, "sites": [["Si", "4a", 0, 0, 0], ["Se", "4b", 0.25, 0.2289, 0.1238], ["S", "4b", 0.25, 0.6974, 0.383]], "relaxed_in": "r²SCAN+rVV10", "starting_structure": "a calculated one from the Open Quantum Materials Database", "slab": {"atoms": 42, "thickness_A": 20.1, "surface_cell": {"a": 5.67, "b": 9.7, "gamma": 90.0}}}, "ground_state": {"method": "r²SCAN+rVV10", "program": "dft", "energy_above_hull_meV_per_atom": 15, "magnetic_order": "none"}, "run_times": {"this_property": ["The learned potential PET-OMat, first guess at the structure, which DFT may not use (6 atoms): 9 s on 4 vCPUs (AMD EPYC).", "The learned potential PET-OMat, screening and relaxations of candidate slabs, 5 runs (at most 128 atoms): from 35 s (1 face) to 4.9 min (14 faces) on 16 vCPUs, summing to 9.2 min.", "r²SCAN+rVV10 single point, 6 runs (cell with vacuum): from 14 s (30 atoms, 12 k-points) to 37 s (54 atoms, 8 k-points) on 16 vCPUs (AMD EPYC), summing to 2.1 min.", "r²SCAN+rVV10 single point, 6 runs: from 9 s (6 atoms, 80 k-points) to 30 s (30 atoms, 6 k-points, cell with vacuum) on 4 vCPUs (AMD EPYC), summing to 80 s.", "r²SCAN+rVV10 relaxation in a fixed cell, 2 runs (6 k-points, cell with vacuum): 21 s (42 atoms, 4 steps) and 23 s (30 atoms, 6 steps) on 16 vCPUs (AMD EPYC).", "r²SCAN+rVV10 single point with band energies (42 atoms, 12 k-points, bands at 18 k-points, cell with vacuum): 56 s on 16 vCPUs (AMD EPYC).", "r²SCAN+rVV10 single point with band energies, 2 runs (6 atoms, bands at 1 k-point): 6 s (4×4×4 k-mesh) and 6 s (48 k-points) on 4 vCPUs (AMD EPYC).", "HSE06 single point with band energies (6 atoms, 4×4×4 k-mesh, bands at 1 k-point): 13 s on 16 vCPUs (AMD EPYC).", "HSE06 single point (30 atoms, 6 k-points, cell with vacuum): 58 s on 16 vCPUs (AMD EPYC).", "Together these used 3.9 vCPU-hours.", "These runs were for 5 cuts of its faces together."]}}